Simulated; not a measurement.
{"formula": "CsRb2I3", "space_group": "P-3m1", "property": "electric field gradients and quadrupole couplings", "method": {"name": "r²SCAN+rVV10", "program": "dft", "known_error": "In our tests on 74 crystals, 83 quadrupole couplings of various elements lay typically 10% from the measured ones, and within 25% four times in five, though small ones can be far off."}, "notes": ["The gradients are for atoms at rest. Vzz is the tensor's principal value of largest size. A coupling is the size of eQVzz/h, for the isotope's tabulated quadrupole moment Q (Stone, IAEA, INDC(NDS)-0833, 2021). A site's number counts its element's sites in the structure's order.", "Spin–orbit coupling is left out, which can move the gradients at and beside I. In our tests it moved some heavy elements' by next to nothing, and Bi's in Bi₂Se₃ by over half.", "The remaining notes are on the crystal's structure and ground state.", "The gap of a halide in r²SCAN+rVV10 is typically 25 to 35% too narrow, by our tests.", "With spin–orbit coupling a gap in r²SCAN+rVV10 is usually too narrow, so it needn't be nearer the real one than the gap without."], "structure": {"cell": {"a": 5.24, "c": 12.91}, "sites": [["Cs", "1a", 0, 0, 0], ["Rb", "2d", "1/3", "2/3", 0.3399], ["I", "1b", 0, 0, 0.5], ["I", "2d", "1/3", "2/3", 0.82]], "relaxed_in": "r²SCAN+rVV10", "starting_structure": "a calculated one from the Open Quantum Materials Database"}, "values": {"sites": {"Cs": {"Vzz_1e21_V_per_m2": -2.07, "asymmetry": 0.0, "isotope": "133Cs", "quadrupole_coupling_size_MHz": 0.171, "highest_NQR_line_MHz": 0.037}, "Rb": {"Vzz_1e21_V_per_m2": 0.4, "asymmetry": 0.0, "isotope": "87Rb", "quadrupole_coupling_size_MHz": 1.29, "highest_NQR_line_MHz": 0.645}, "I1": {"Vzz_1e21_V_per_m2": -1.01, "asymmetry": 0.0, "Vzz_axis": "along c", "isotope": "127I", "quadrupole_coupling_size_MHz": 16.8, "highest_NQR_line_MHz": 5.03}, "I2": {"Vzz_1e21_V_per_m2": 0.44, "asymmetry": 0.0, "Vzz_axis": "along c", "isotope": "127I", "quadrupole_coupling_size_MHz": 7.25, "highest_NQR_line_MHz": 2.17}}}, "ground_state": {"method": "r²SCAN+rVV10", "program": "dft", "energy_above_hull_meV_per_atom": 15, "magnetic_order": "none"}, "notes_on_the_results": {"notes": ["By Löwdin's projections, I1's p orbital along the axis of Vzz holds 1.92 electrons, and the two across it 1.92 each on average; I2's p orbital along the axis of Vzz holds 1.86 electrons, and the two across it 1.86 each on average. These counts move charge from anions to cations, so they compare only between sites with like neighbours, and to about 0.03 electron. In our tests an imbalance of under 0.2 electron followed the gradient poorly."]}, "run_times": {"this_property": ["r²SCAN+rVV10 single point with electric field gradients (6 atoms, 144 k-points): 15 s on 4 vCPUs (Intel Xeon).", "r²SCAN+rVV10 single point (6 atoms, 144 k-points): 18 s on 4 vCPUs (Intel Xeon).", "Together these used 2.2 vCPU-minutes."]}}